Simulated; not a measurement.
{"material": "amorphous Sn₀.₉Zr₀.₁O₂ on AlGaAs₂", "family": "amorphous insulators on silicon, germanium and other cubic channels", "design": {"channel": "AlGaAs2", "host": "Sn", "guest": "Zr", "share": 0.1, "nitrogen": 0}, "what": "band alignment of amorphous Sn₀.₉Zr₀.₁O₂ and AlGaAs₂(001), as the mean of 10 stacks", "method": "A stack is periodic, with two abrupt interfaces on AlGaAs₂(001), and has no native oxide, interlayer, hydrogen or fixed charge. Both of the channel's faces end in Al and Ga. The insulator has just enough extra anions to take the electrons of the faces' cut bonds. The channel is an unstrained, ordered cell of eight atoms, and not a random alloy. The insulator was melted and quenched between the faces by the learned potential PET-MAD, with every mass set to 25 u, under restraints that keep the channel whole, its back bonds free of anions, the anions apart and the film unpolarised. Then r²SCAN relaxed it for up to about eight steps at one k-point, with the channel's inner planes held, and lined up the two sides by the potentials at their atoms. The insulator's edges are medians over 6 cells of the glass alone, which PET-MAD quenched and r²SCAN relaxed. They are from PBE0 with 1/ε∞ of exact exchange, in one snapshot of PET-MAD's zero-point and 300 K vibrations. The channel's edges are HSE06's at r²SCAN's lattice, with the valence edge raised as spin–orbit coupling raises r²SCAN's. The code is our DFT code, but for the channel's lattice and spin–orbit shift and the glass's ε∞, which are VASP's. The optical permittivity is from r²SCAN in VASP.", "check_against_measurements": {"summary": "This method failed its check, against internal photoemission from one group on 12 channels and photoemission from seven groups on silicon. Between channels, a change in the insulator's conduction edge over the channel's valence edge was 0.68 eV off (root mean square), where 0.5 was allowed and predicting no change gives 0.70. A change of insulator was 0.69 eV off for electrons, against 0.64, and 0.87 for holes, against 0.92. Without silica, both were about twice as far off as predicting no change. Against internal photoemission, the conduction edges of insulators other than silica lay 0.5 eV too low on silicon, on average, and 0.5 eV too high on germanium. Barriers for holes were 0.7 eV too high on average, and Al₂O₃'s and HfO₂'s on silicon 0.9 to 2.3 eV too high. Nine of the alloy channels weren't compared, SiGe among them. The channel's gap, which the barrier for electrons subtracts, is unchecked, as are the density, the permittivity and the bonds.", "properties": {}}, "caveats": ["The potential feels no long-range field, and it sets where the ions near the interface end up, and so the interface's dipole. Melting eight pairs again in r²SCAN moved their mean barriers by up to 0.7 eV, and the standard errors leave that out.", "A stack has a gap if r²SCAN gives it over 0.3 eV at its one k-point. The others are averaged in, and the mean is unsound if they are the majority.", "By our own rule, a cell is partly crystallised if its cations' strongest Bragg peak is over half a perfect crystal's. Glassy ones have 0.15 to 0.4 of it, and some lie between.", "The hybrid's gaps of these glasses can miss those of real films by about 2 eV either way. Silica's is 9.9 eV against a measured 8.9 (Afanas'ev and Stesmans, 2000)."], "percent_of_stacks_with_a_gap": 0.0, "channel_gap_ev": 1.736, "values": {"electron_barrier_ev": null, "hole_barrier_ev": null, "insulator_gap_ev": 3.485, "density_g_cm3": 5.885, "optical_permittivity": 3.958}, "standard_errors_of_sampling": {"electron_barrier_ev": 0.054, "hole_barrier_ev": 0.058, "insulator_gap_ev": 0.045, "density_g_cm3": 0.05, "optical_permittivity": 0.045}, "standard_deviation_between_stacks_ev": 0.158, "with_the_glass_edges_from": {"r2scan": {"electron_barrier_ev": null, "hole_barrier_ev": null}, "hse06": {"electron_barrier_ev": null, "hole_barrier_ev": null}, "dielectric_dependent_pbe0_at_rest": {"electron_barrier_ev": null, "hole_barrier_ev": null}}, "partly_crystallised_but_counted_with_the_rest": {"stacks": "0 of 10", "cells_of_the_glass": "0 of 6"}, "definitions": "The barrier for holes is the channel's valence edge less the insulator's, and that for electrons is the insulator's conduction edge less the channel's. By our own rule, the glass's valence edge passes over one filled level for every 20 anions, which in oxides usually puts it 0.2 to 0.7 eV under the highest, and with nitrogen can put it further. Its conduction edge passes over up to as many empty levels that are spread over fewer than ten atoms.", "notes_on_the_results": {"why_null": "Most of this design's stacks have no gap, so charge can cross their interfaces and pin the line-up. The mean barriers are left null, as are those of each stack with no gap."}, "run_times": ["r²SCAN and HSE06 on the channel's crystal in our DFT code (8 atoms): 41 s on 16 vCPUs (AMD EPYC).", "melt, quench and vibrations of the glass with PET-MAD, 6 runs (111 atoms): 1,731 to 2,697 s each on 4 vCPUs (AMD EPYC).", "r²SCAN relaxation of the glass in our DFT code, 6 runs (111 atoms): 116 to 517 s each on 16 vCPUs (AMD EPYC, Intel Xeon).", "levels of the glass in our DFT code, once with HSE06 and twice with dielectric-dependent PBE0, 6 runs (111 atoms): 345 to 764 s each on 16 vCPUs (AMD EPYC, Intel Xeon).", "melt and quench of the insulator on the channel with PET-MAD, 10 runs (238 atoms): 561 to 1,138 s each on 16 vCPUs (AMD EPYC, Intel Xeon).", "r²SCAN relaxation of the stack in our DFT code, 10 runs (238 atoms): 282 to 430 s each on 16 vCPUs (AMD EPYC, Intel Xeon)."]}